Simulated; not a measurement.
{"formula": "SrAg2", "space_group": "P6/mmm", "property": "electric field gradients and quadrupole couplings", "method": {"name": "r²SCAN", "program": "dft", "known_error": "In our tests on 74 crystals, 83 quadrupole couplings of various elements lay typically 10% from the measured ones, and within 25% four times in five, though small ones can be far off."}, "notes": ["The gradients are for atoms at rest. Vzz is the tensor's principal value of largest size. A coupling is the size of eQVzz/h, for the isotope's tabulated quadrupole moment Q (Stone, IAEA, INDC(NDS)-0833, 2021)."], "caution": "Some of these results are doubtful; see the notes after them.", "values": {"sites": {"Sr": {"Vzz_1e21_V_per_m2": -0.72, "asymmetry": 0.0, "Vzz_axis": "along c", "isotope": "87Sr", "quadrupole_coupling_size_MHz": 5.31, "highest_NQR_line_MHz": 0.885}, "Ag": {"Vzz_1e21_V_per_m2": 8.26, "asymmetry": 0.0}}}, "structure": {"cell": {"a": 4.76, "c": 4.073}, "sites": [["Sr", "1a", 0, 0, 0], ["Ag", "2d", "1/3", "2/3", 0.5]], "relaxed_in": "r²SCAN", "starting_structure": "a calculated one from the Alexandria database"}, "ground_state": {"method": "r²SCAN", "program": "dft", "energy_above_hull_meV_per_atom": 15, "magnetic_order": "none"}, "notes_on_the_results": {"notes": ["At Ag, a coarser mesh of k-points may change the gradient by up to a quarter, or by 0.04 × 10²¹ V/m² where it is small.", "The remaining notes are on the crystal's structure and ground state.", "The crystal lies 15 meV per atom above another structure of this formula, a measured one (COD 1509720) in space group Imma."]}, "run_times": {"this_property": ["r²SCAN single point with electric field gradients (3 atoms, 16,128 k-points): 11 s on 16 vCPUs (AMD EPYC).", "r²SCAN single point with electric field gradients (3 atoms, 5,780 k-points): 13 s on 4 vCPUs (AMD EPYC).", "Together these used 3.8 vCPU-minutes."]}}